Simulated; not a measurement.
{"formula": "PbGe2I6", "space_group": "R-3m", "property": "spin–orbit splittings at the band edges", "method": {"name": "r²SCAN with spin–orbit coupling", "program": "dft", "known_error": "In our tests on 11 semiconductors with no atom heavier than tellurium, r²SCAN's split-off energies were typically 5% under the measured ones (in Carrier and Wei, arXiv:cond-mat/0403409), while its gaps are usually too narrow, and its spin splittings have had only one test against measurement (Sakano et al., arXiv:1205.3005)."}, "notes": ["The bands, and so the gap, were made self-consistent with spin–orbit coupling, with no atom moved.", "The crystal has an inversion, which with time reversal keeps every level twofold, so no band's spins are split.", "Coordinates of k are in the reciprocal axes of the conventional cell.", "The remaining notes are on the crystal's structure and ground state.", "Without spin–orbit coupling, the gap in r²SCAN+rVV10 of a halide of Tl or Pb is typically about 10% too narrow.", "With spin–orbit coupling a gap in r²SCAN+rVV10 is usually too narrow, so it needn't be nearer the real one than the gap without."], "values": {"r²SCAN_gap_without_the_coupling_eV": 2.17, "r²SCAN_gap_with_the_coupling_eV": 1.95, "valence_top_at": "zone-boundary point k = (0, 0, 1.5)", "conduction_bottom_at": "zone-boundary point k = (0, 0, 1.5)", "valence_spin_splitting_meV": 0, "valence_spin_splitting_coefficient_α_eV_Å": 0, "conduction_spin_splitting_meV": 0, "conduction_spin_splitting_coefficient_α_eV_Å": 0}, "structure": {"cell": {"a": 4.314, "c": 62.981}, "sites": [["Pb", "3a", 0, 0, 0], ["Ge", "6c", 0, 0, 0.4461], ["I", "6c", 0, 0, 0.0857], ["I", "6c", 0, 0, 0.1934], ["I", "6c", 0, 0, 0.3013]], "relaxed_in": "r²SCAN+rVV10", "starting_structure": "a calculated one, made by putting other elements into a structure from the Materials Project or the Crystallography Open Database and relaxing it with the learned potential PET-OMat"}, "ground_state": {"method": "r²SCAN+rVV10", "program": "dft", "energy_above_hull_meV_per_atom": 12, "magnetic_order": "none"}, "notes_on_the_results": {"notes": ["Without the coupling, neither edge is a threefold level that lies clear of the other bands, so no split-off energy is given."]}, "run_times": {"this_property": ["r²SCAN single point, 2 runs (9 atoms): 10 s (49 k-points) and 18 s (169 k-points) on 4 vCPUs (Intel Xeon).", "r²SCAN single point with band energies, 2 runs (9 atoms, 49 k-points): 6 s (bands at 19 k-points) and 25 s (bands at 36 k-points) on 4 vCPUs (Intel Xeon).", "r²SCAN single point with band energies (9 atoms, 49 k-points, bands at 23 k-points): 5 s on 16 vCPUs (AMD EPYC).", "r²SCAN+SOC single point with band energies (9 atoms, 49 k-points, with a search for the band edges over many further k-points): 8 s on 16 vCPUs (AMD EPYC).", "Together these used 7.4 vCPU-minutes."]}}